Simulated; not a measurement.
{"series": "A free film of a compound in the phase polar orthorhombic (Pca2₁) with (010) faces, 6 layers of cations thick, at its crystal's own lattice, with 2 × (O replaced by NH) on each face of the cell", "what_changes": "the compound", "about": "These values are gathered from the members' own records, and the series may have further members that aren't given here. A pair of members is compared in the methods that have both. The methods disagree on it if two put it in opposite orders, each by more than any stated margin, and it's otherwise too close to tell if one is within that margin. Signs are counted likewise. A percentage is null where the mean size is within the margin. Agreement between methods doesn't show that they're right.", "quantities": [{"quantity": "the mean surface energy of its two faces, against free NH3 and H2O at 0 K, in J/m²", "methods_and_checks": ["Single points, in VASP unless another code is named, on r²SCAN+rVV10 structures that the learned potential PET-MAD searched, at 0 K with static nuclei. One-shot HSE06 is HSE06's energy and levels on r²SCAN+rVV10's orbitals, without self-consistency. It hasn't been checked against measurements. A search with twice the effort, from another seed, found a lower form, by over 0.02 J/m², in 3 of 34 films with an ending or moved ions that keep their phase. The largest gain was 0.09 J/m², or 8% of their mean surface energy. The records give the forms so found, but a film with no such start may have missed as much."], "members": [{"member": "HfO2", "note": "The bare film that its change counts from is only metastable, 0.44 J/m² over one that has left the phase, in r²SCAN+rVV10.", "r²SCAN+rVV10": 3.415, "r²SCAN": 3.202, "PBEsol": 2.846, "LDA": 3.026, "one-shot HSE06": 2.916, "HSE06": 2.907}, {"member": "ZrO2", "note": "The bare film that its change counts from is only metastable, 0.37 J/m² over one that has left the phase, in r²SCAN+rVV10.", "r²SCAN+rVV10": 3.193, "r²SCAN": 2.998, "PBEsol": 2.663, "LDA": 2.854, "one-shot HSE06": 2.75, "HSE06": 2.749}, {"member": "Hf0.5Zr0.5O2", "note": "The bare film that its change counts from is only metastable, 0.40 J/m² over one that has left the phase, in r²SCAN+rVV10.", "r²SCAN+rVV10": 3.294, "r²SCAN": 3.09, "PBEsol": 2.747, "LDA": 2.935, "one-shot HSE06": 2.826, "HSE06": 2.821}], "agreement": {"margin": 0.02, "all methods": {"on_each_member's_sign": {"agree": 3, "disagree": 0}, "on_each_pair's_order": {"agree": 3, "disagree": 0}}, "r²SCAN against r²SCAN+rVV10": {"on_each_member's_sign": {"agree": 3, "disagree": 0}, "on_each_pair's_order": {"agree": 3, "disagree": 0}, "mean_difference": -0.204, "mean_absolute_difference_as_percent_of_the_mean_size": 6.2, "mean_absolute_difference_in_changes_between_members_as_percent_of_their_mean_size": 8.1}, "PBEsol against r²SCAN+rVV10": {"on_each_member's_sign": {"agree": 3, "disagree": 0}, "on_each_pair's_order": {"agree": 3, "disagree": 0}, "mean_difference": -0.549, "mean_absolute_difference_as_percent_of_the_mean_size": 16.6, "mean_absolute_difference_in_changes_between_members_as_percent_of_their_mean_size": 17.6}, "LDA against r²SCAN+rVV10": {"on_each_member's_sign": {"agree": 3, "disagree": 0}, "on_each_pair's_order": {"agree": 3, "disagree": 0}, "mean_difference": -0.362, "mean_absolute_difference_as_percent_of_the_mean_size": 11.0, "mean_absolute_difference_in_changes_between_members_as_percent_of_their_mean_size": 22.5}, "one-shot HSE06 against r²SCAN+rVV10": {"on_each_member's_sign": {"agree": 3, "disagree": 0}, "on_each_pair's_order": {"agree": 3, "disagree": 0}, "mean_difference": -0.47, "mean_absolute_difference_as_percent_of_the_mean_size": 14.2, "mean_absolute_difference_in_changes_between_members_as_percent_of_their_mean_size": 25.2}, "HSE06 against r²SCAN+rVV10": {"on_each_member's_sign": {"agree": 3, "disagree": 0}, "on_each_pair's_order": {"agree": 3, "disagree": 0}, "mean_difference": -0.475, "mean_absolute_difference_as_percent_of_the_mean_size": 14.4, "mean_absolute_difference_in_changes_between_members_as_percent_of_their_mean_size": 28.8}}}, {"quantity": "the film's energy over the compound's usual crystal, against free NH3 and H2O at 0 K, in meV per cation", "methods_and_checks": ["Single points, in VASP unless another code is named, on r²SCAN+rVV10 structures that the learned potential PET-MAD searched, at 0 K with static nuclei. One-shot HSE06 is HSE06's energy and levels on r²SCAN+rVV10's orbitals, without self-consistency. It hasn't been checked against measurements. A search with twice the effort, from another seed, found a lower form, by over 0.02 J/m², in 3 of 34 films with an ending or moved ions that keep their phase. The largest gain was 0.09 J/m², or 8% of their mean surface energy. The records give the forms so found, but a film with no such start may have missed as much."], "members": [{"member": "HfO2", "note": "The bare film that its change counts from is only metastable, 0.44 J/m² over one that has left the phase, in r²SCAN+rVV10.", "r²SCAN+rVV10": 980.0, "r²SCAN": 938.5, "PBEsol": 839.4, "LDA": 877.1, "one-shot HSE06": 870.3, "HSE06": 868.5}, {"member": "ZrO2", "note": "The bare film that its change counts from is only metastable, 0.37 J/m² over one that has left the phase, in r²SCAN+rVV10.", "r²SCAN+rVV10": 925.5, "r²SCAN": 886.2, "PBEsol": 795.1, "LDA": 836.1, "one-shot HSE06": 829.5, "HSE06": 829.3}, {"member": "Hf0.5Zr0.5O2", "note": "The bare film that its change counts from is only metastable, 0.40 J/m² over one that has left the phase, in r²SCAN+rVV10.", "r²SCAN+rVV10": 949.0, "r²SCAN": 908.4, "PBEsol": 814.4, "LDA": 854.3, "one-shot HSE06": 847.1, "HSE06": 845.9}], "agreement": {"margin": 3.0, "all methods": {"on_each_member's_sign": {"agree": 3, "disagree": 0}, "on_each_pair's_order": {"agree": 3, "disagree": 0}}, "r²SCAN against r²SCAN+rVV10": {"on_each_member's_sign": {"agree": 3, "disagree": 0}, "on_each_pair's_order": {"agree": 3, "disagree": 0}, "mean_difference": -40.5, "mean_absolute_difference_as_percent_of_the_mean_size": 4.3, "mean_absolute_difference_in_changes_between_members_as_percent_of_their_mean_size": 4.0}, "PBEsol against r²SCAN+rVV10": {"on_each_member's_sign": {"agree": 3, "disagree": 0}, "on_each_pair's_order": {"agree": 3, "disagree": 0}, "mean_difference": -135.0, "mean_absolute_difference_as_percent_of_the_mean_size": 14.2, "mean_absolute_difference_in_changes_between_members_as_percent_of_their_mean_size": 18.7}, "LDA against r²SCAN+rVV10": {"on_each_member's_sign": {"agree": 3, "disagree": 0}, "on_each_pair's_order": {"agree": 3, "disagree": 0}, "mean_difference": -95.7, "mean_absolute_difference_as_percent_of_the_mean_size": 10.1, "mean_absolute_difference_in_changes_between_members_as_percent_of_their_mean_size": 24.8}, "one-shot HSE06 against r²SCAN+rVV10": {"on_each_member's_sign": {"agree": 3, "disagree": 0}, "on_each_pair's_order": {"agree": 3, "disagree": 0}, "mean_difference": -103.0, "mean_absolute_difference_as_percent_of_the_mean_size": 10.8, "mean_absolute_difference_in_changes_between_members_as_percent_of_their_mean_size": 25.1}, "HSE06 against r²SCAN+rVV10": {"on_each_member's_sign": {"agree": 3, "disagree": 0}, "on_each_pair's_order": {"agree": 3, "disagree": 0}, "mean_difference": -104.0, "mean_absolute_difference_as_percent_of_the_mean_size": 10.9, "mean_absolute_difference_in_changes_between_members_as_percent_of_their_mean_size": 28.1}}}, {"quantity": "the film's gap, in eV", "methods_and_checks": ["Single points, in VASP unless another code is named, on r²SCAN+rVV10 structures that the learned potential PET-MAD searched, at 0 K with static nuclei. One-shot HSE06 is HSE06's energy and levels on r²SCAN+rVV10's orbitals, without self-consistency. The crystals' ionisation energies in HSE06, one-shot or self-consistent, against 9 from photoemission on oxides and GaN: 7% off on average (our mark is 10%), and 3 are too large in size; the changes between them are 71% off (mark 50%), and 24 of 27 go the right way. This missed our marks. A search with twice the effort, from another seed, found a lower form, by over 0.02 J/m², in 3 of 34 films with an ending or moved ions that keep their phase. The largest gain was 0.09 J/m², or 8% of their mean surface energy. The records give the forms so found, but a film with no such start may have missed as much. With hydrogen on the faces, the levels depend on which of several nearly tied arrangements is lowest. In 33 of our first 94 watered films with several forms, those within 0.1 eV of each other differed by over 0.5 eV in the vacuum's step, and by up to 1.9 eV, or 30% of an ionisation energy. One-shot gaps are wider than self-consistent ones by 10% in TiO2, 32% in CeO2, and within 5% of them in our other compounds that had both."], "members": [{"member": "HfO2", "note": "The bare film that its change counts from is only metastable, 0.44 J/m² over one that has left the phase, in r²SCAN+rVV10.", "r²SCAN+rVV10": 3.67, "one-shot HSE06": 4.64, "HSE06": 4.57}, {"member": "ZrO2", "note": "The bare film that its change counts from is only metastable, 0.37 J/m² over one that has left the phase, in r²SCAN+rVV10.", "r²SCAN+rVV10": 3.67, "one-shot HSE06": 4.66, "HSE06": 4.6}, {"member": "Hf0.5Zr0.5O2", "note": "The bare film that its change counts from is only metastable, 0.40 J/m² over one that has left the phase, in r²SCAN+rVV10.", "r²SCAN+rVV10": 3.71, "one-shot HSE06": 4.7, "HSE06": 4.63}], "agreement": {"margin": 0.05, "all methods": {"on_each_member's_sign": {"agree": 3, "disagree": 0}, "on_each_pair's_order": {"agree": 0, "disagree": 0, "too_close_to_tell": 3}}, "one-shot HSE06 against r²SCAN+rVV10": {"on_each_member's_sign": {"agree": 3, "disagree": 0}, "on_each_pair's_order": {"agree": 0, "disagree": 0, "too_close_to_tell": 3}, "mean_difference": 0.983, "mean_absolute_difference_as_percent_of_the_mean_size": 26.7, "mean_absolute_difference_in_changes_between_members_as_percent_of_their_mean_size": null}, "HSE06 against r²SCAN+rVV10": {"on_each_member's_sign": {"agree": 3, "disagree": 0}, "on_each_pair's_order": {"agree": 0, "disagree": 0, "too_close_to_tell": 3}, "mean_difference": 0.917, "mean_absolute_difference_as_percent_of_the_mean_size": 24.9, "mean_absolute_difference_in_changes_between_members_as_percent_of_their_mean_size": null}}}, {"quantity": "the crystal's ionisation energy through the film's faces, as their mean, in eV", "methods_and_checks": ["Single points, in VASP unless another code is named, on r²SCAN+rVV10 structures that the learned potential PET-MAD searched, at 0 K with static nuclei. One-shot HSE06 is HSE06's energy and levels on r²SCAN+rVV10's orbitals, without self-consistency. The crystals' ionisation energies in HSE06, one-shot or self-consistent, against 9 from photoemission on oxides and GaN: 7% off on average (our mark is 10%), and 3 are too large in size; the changes between them are 71% off (mark 50%), and 24 of 27 go the right way. This missed our marks. A search with twice the effort, from another seed, found a lower form, by over 0.02 J/m², in 3 of 34 films with an ending or moved ions that keep their phase. The largest gain was 0.09 J/m², or 8% of their mean surface energy. The records give the forms so found, but a film with no such start may have missed as much. With hydrogen on the faces, the levels depend on which of several nearly tied arrangements is lowest. In 33 of our first 94 watered films with several forms, those within 0.1 eV of each other differed by over 0.5 eV in the vacuum's step, and by up to 1.9 eV, or 30% of an ionisation energy. One-shot gaps are wider than self-consistent ones by 10% in TiO2, 32% in CeO2, and within 5% of them in our other compounds that had both."], "members": [{"member": "HfO2", "note": "The bare film that its change counts from is only metastable, 0.44 J/m² over one that has left the phase, in r²SCAN+rVV10.", "r²SCAN+rVV10": 6.23, "one-shot HSE06": 6.99, "HSE06": 6.91}, {"member": "ZrO2", "note": "The bare film that its change counts from is only metastable, 0.37 J/m² over one that has left the phase, in r²SCAN+rVV10.", "r²SCAN+rVV10": 6.19, "one-shot HSE06": 6.94, "HSE06": 6.88}, {"member": "Hf0.5Zr0.5O2", "note": "The bare film that its change counts from is only metastable, 0.40 J/m² over one that has left the phase, in r²SCAN+rVV10.", "r²SCAN+rVV10": 6.2, "one-shot HSE06": 6.96, "HSE06": 6.88}], "agreement": {"margin": 0.05, "all methods": {"on_each_member's_sign": {"agree": 3, "disagree": 0}, "on_each_pair's_order": {"agree": 0, "disagree": 0, "too_close_to_tell": 3}}, "one-shot HSE06 against r²SCAN+rVV10": {"on_each_member's_sign": {"agree": 3, "disagree": 0}, "on_each_pair's_order": {"agree": 0, "disagree": 0, "too_close_to_tell": 3}, "mean_difference": 0.757, "mean_absolute_difference_as_percent_of_the_mean_size": 12.2, "mean_absolute_difference_in_changes_between_members_as_percent_of_their_mean_size": null}, "HSE06 against r²SCAN+rVV10": {"on_each_member's_sign": {"agree": 3, "disagree": 0}, "on_each_pair's_order": {"agree": 0, "disagree": 0, "too_close_to_tell": 3}, "mean_difference": 0.683, "mean_absolute_difference_as_percent_of_the_mean_size": 11.0, "mean_absolute_difference_in_changes_between_members_as_percent_of_their_mean_size": null}}}, {"quantity": "the energy of the change from the bare film, against free NH3 and H2O at 0 K, in eV for each (O replaced by NH)", "methods_and_checks": ["Single points, in VASP unless another code is named, on r²SCAN+rVV10 structures that the learned potential PET-MAD searched, at 0 K with static nuclei. One-shot HSE06 is HSE06's energy and levels on r²SCAN+rVV10's orbitals, without self-consistency. It hasn't been checked against measurements. A search with twice the effort, from another seed, found a lower form, by over 0.02 J/m², in 3 of 34 films with an ending or moved ions that keep their phase. The largest gain was 0.09 J/m², or 8% of their mean surface energy. The records give the forms so found, but a film with no such start may have missed as much."], "members": [{"member": "HfO2", "note": "The bare film that its change counts from is only metastable, 0.44 J/m² over one that has left the phase, in r²SCAN+rVV10.", "r²SCAN+rVV10": 0.892, "r²SCAN": 0.922, "PBEsol": 0.765, "LDA": 0.735, "one-shot HSE06": 0.807, "HSE06": 0.804}, {"member": "ZrO2", "note": "The bare film that its change counts from is only metastable, 0.37 J/m² over one that has left the phase, in r²SCAN+rVV10.", "r²SCAN+rVV10": 0.921, "r²SCAN": 0.95, "PBEsol": 0.798, "LDA": 0.774, "one-shot HSE06": 0.839, "HSE06": 0.839}, {"member": "Hf0.5Zr0.5O2", "note": "The bare film that its change counts from is only metastable, 0.40 J/m² over one that has left the phase, in r²SCAN+rVV10.", "r²SCAN+rVV10": 0.906, "r²SCAN": 0.936, "PBEsol": 0.781, "LDA": 0.755, "one-shot HSE06": 0.823, "HSE06": 0.823}], "agreement": {"margin": 0.03, "all methods": {"on_each_member's_sign": {"agree": 3, "disagree": 0}, "on_each_pair's_order": {"agree": 0, "disagree": 0, "too_close_to_tell": 3}}, "r²SCAN against r²SCAN+rVV10": {"on_each_member's_sign": {"agree": 3, "disagree": 0}, "on_each_pair's_order": {"agree": 0, "disagree": 0, "too_close_to_tell": 3}, "mean_difference": 0.0297, "mean_absolute_difference_as_percent_of_the_mean_size": 3.3, "mean_absolute_difference_in_changes_between_members_as_percent_of_their_mean_size": null}, "PBEsol against r²SCAN+rVV10": {"on_each_member's_sign": {"agree": 3, "disagree": 0}, "on_each_pair's_order": {"agree": 0, "disagree": 0, "too_close_to_tell": 3}, "mean_difference": -0.125, "mean_absolute_difference_as_percent_of_the_mean_size": 13.8, "mean_absolute_difference_in_changes_between_members_as_percent_of_their_mean_size": null}, "LDA against r²SCAN+rVV10": {"on_each_member's_sign": {"agree": 3, "disagree": 0}, "on_each_pair's_order": {"agree": 0, "disagree": 0, "too_close_to_tell": 3}, "mean_difference": -0.152, "mean_absolute_difference_as_percent_of_the_mean_size": 16.7, "mean_absolute_difference_in_changes_between_members_as_percent_of_their_mean_size": null}, "one-shot HSE06 against r²SCAN+rVV10": {"on_each_member's_sign": {"agree": 3, "disagree": 0}, "on_each_pair's_order": {"agree": 0, "disagree": 0, "too_close_to_tell": 3}, "mean_difference": -0.0833, "mean_absolute_difference_as_percent_of_the_mean_size": 9.2, "mean_absolute_difference_in_changes_between_members_as_percent_of_their_mean_size": null}, "HSE06 against r²SCAN+rVV10": {"on_each_member's_sign": {"agree": 3, "disagree": 0}, "on_each_pair's_order": {"agree": 0, "disagree": 0, "too_close_to_tell": 3}, "mean_difference": -0.0843, "mean_absolute_difference_as_percent_of_the_mean_size": 9.3, "mean_absolute_difference_in_changes_between_members_as_percent_of_their_mean_size": null}}}, {"quantity": "the mean surface stress, in N/m", "methods_and_checks": ["Single points, in VASP unless another code is named, on r²SCAN+rVV10 structures that the learned potential PET-MAD searched, at 0 K with static nuclei. One-shot HSE06 is HSE06's energy and levels on r²SCAN+rVV10's orbitals, without self-consistency. It hasn't been checked against measurements. A search with twice the effort, from another seed, found a lower form, by over 0.02 J/m², in 3 of 34 films with an ending or moved ions that keep their phase. The largest gain was 0.09 J/m², or 8% of their mean surface energy. The records give the forms so found, but a film with no such start may have missed as much."], "members": [{"member": "HfO2", "note": "The bare film that its change counts from is only metastable, 0.44 J/m² over one that has left the phase, in r²SCAN+rVV10.", "r²SCAN+rVV10": -3.4}, {"member": "ZrO2", "note": "The bare film that its change counts from is only metastable, 0.37 J/m² over one that has left the phase, in r²SCAN+rVV10.", "r²SCAN+rVV10": -3.05}, {"member": "Hf0.5Zr0.5O2", "note": "The bare film that its change counts from is only metastable, 0.40 J/m² over one that has left the phase, in r²SCAN+rVV10.", "r²SCAN+rVV10": -3.14}]}, {"quantity": "the polar shift in the film's middle, as a percentage of the crystal's", "methods_and_checks": ["Single points, in VASP unless another code is named, on r²SCAN+rVV10 structures that the learned potential PET-MAD searched, at 0 K with static nuclei. One-shot HSE06 is HSE06's energy and levels on r²SCAN+rVV10's orbitals, without self-consistency. It hasn't been checked against measurements. A search with twice the effort, from another seed, found a lower form, by over 0.02 J/m², in 3 of 34 films with an ending or moved ions that keep their phase. The largest gain was 0.09 J/m², or 8% of their mean surface energy. The records give the forms so found, but a film with no such start may have missed as much. With hydrogen on the faces, the levels depend on which of several nearly tied arrangements is lowest. In 33 of our first 94 watered films with several forms, those within 0.1 eV of each other differed by over 0.5 eV in the vacuum's step, and by up to 1.9 eV, or 30% of an ionisation energy."], "members": [{"member": "HfO2", "note": "The bare film that its change counts from is only metastable, 0.44 J/m² over one that has left the phase, in r²SCAN+rVV10.", "r²SCAN+rVV10": 107.0}, {"member": "ZrO2", "note": "The bare film that its change counts from is only metastable, 0.37 J/m² over one that has left the phase, in r²SCAN+rVV10.", "r²SCAN+rVV10": 110.0}, {"member": "Hf0.5Zr0.5O2", "note": "The bare film that its change counts from is only metastable, 0.40 J/m² over one that has left the phase, in r²SCAN+rVV10.", "r²SCAN+rVV10": 109.0}]}]}